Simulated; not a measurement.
{"film": "amorphous Ta₂O₅", "guest": "Mo", "charge": "0", "method": "Plane-wave PAW DFT in our DFT code, at Γ, in fixed periodic cells with one added atom of the guest. Many starts were proposed by a learned potential, and r²SCAN found every structure here, with a cutoff of 330 eV, coarse grids and a held total spin. Energies are single points at those structures, with a free spin and the program's search for lower electronic states, in r²SCAN, r²SCAN+rVV10 and PBEsol at 570 eV, and in HSE06 and DD-PBE0 at 510 eV. (The cutoffs are smooth, and the program's warnings quote their upper ends, 10% higher.) Another method may prefer another site, spin or path than r²SCAN's. DD-PBE0 is PBE0 with 1/ε∞ of exact exchange, here 0.23. A full shell with a wide gap was tested for a magnetic state only in r²SCAN. There is no spin–orbit coupling, and no thermal or zero-point term. A cell's highest filled and lowest empty Kohn–Sham levels are given where they lie at the guest, shifted for its images, which can put them outside the gap.", "cells": "The film is modelled by 6 periodic cells, with no surface, which were chosen from 8 for a low energy and a wide gap. First the learned potential PET-MAD-S 1.6 quenched them from the melt at a median rate of about 70 K/ps, with springs to keep hot anions from pairing. r²SCAN, in an earlier build of our DFT code, then aged each by keeping whichever of over 100 local disturbances lowered it, and r²SCAN+rVV10 relaxed it to zero stress. This record uses 3 of them.", "check_against_measurements": "This film and charge haven't been checked. In the method's main check, which it missed, singly charged ions' barriers in SiO₂ and As₂Se₃ were about a quarter too low. Six looser comparisons were from 56% too low to 31% too high, and four disputed or doubtful measurements were missed by factors of 2 to 9.", "known_errors": "Cells' barriers scatter by a median 21% of their mean. A missed chain leaves a barrier too high, and a missed site too low. Searched twice as hard from another seed, 11 barriers under 2.8 eV moved by a mean of 7% (37% at worst). Higher ones are usually too high: 11 moved by a mean of 12% (39% at worst), mostly downwards. The RPA, at r²SCAN's structures, differed from 113 full shells' barriers by a mean of 4%, and VASP's r²SCAN from 14 barriers by 1%. In cells four times as large, 9 barriers at charge +1 moved by a mean of 1.4%, and 3 other saddles weren't found again. Real films have rarer and deeper traps, and other defects, than a few small cells do.", "film_alone": {"atoms_in_a_cell": {"O": 75, "Ta": 30}, "density_g_per_cm3": 7.82, "r²SCAN_permittivity_at_Γ_as_a_median_of_three_cells": {"static": 22.33, "optical": 4.35}, "gap_at_Γ_eV": {"r²SCAN": 3.74, "r²SCAN+rVV10": 3.73, "PBEsol": 3.27, "HSE06": 4.81, "DD-PBE0": 5.39}}, "definitions": "A cell's barrier is the highest top on the lowest chain of hops found that takes the guest from its lowest site to a site at least 10 Å away, and counts from the lowest site. The search, in r²SCAN, pulled the guest from the low sites in many directions, ran elastic bands between some of them, converged the saddles that mattered, and relaxed to both sides of each. The other methods were run only at the first site and r²SCAN's one or two highest tops, so they can miss their own highest. It's that atom's own barrier, with no field and no other defect. The charge is the whole cell's, and the barrier has no correction for its images. The film's strain energy is that of its atoms as they stand, with the guest taken away, over the untouched film. Its lasting change compares the last site with the first, each emptied and relaxed. Two of the film's atoms count as bonded up to 0.33 Å over their covalent radii's sum, unless both are Si, Ge, B or P and they share two or more N, O or C neighbours. A bond is listed as broken or made only if their distance also changes by over 0.5 Å, and a metal's contacts with metals, Si or Ge aren't listed.", "this_charge's_mean_energy_over_the_stablest_at_mid-gap_eV": {"r²SCAN": 4.85, "HSE06": 5.98}, "mean_barrier_eV": {"r²SCAN": 2.08, "r²SCAN+rVV10": 2.09, "PBEsol": 2.19, "HSE06": 2.1, "DD-PBE0": 2.11}, "methods_spread_percent_of_r²SCAN's": 5, "methods_agree_on_the_cells'_order": true, "rates": {"about": "log₁₀ of the rate a second of such a move, from each method's mean barrier, with an assumed prefactor of 10¹³ a second, no field, and the film and the charge unchanged. An error of 0.2 eV is 1.5 powers of ten at 400 °C.", "100 °C": {"r²SCAN": -15.1, "r²SCAN+rVV10": -15.2, "PBEsol": -16.6, "HSE06": -15.4, "DD-PBE0": -15.5, "r²SCAN's_slowest_and_fastest_cells": [-22.1, -8.2]}, "400 °C": {"r²SCAN": -2.6, "r²SCAN+rVV10": -2.6, "PBEsol": -3.4, "HSE06": -2.7, "DD-PBE0": -2.8, "r²SCAN's_slowest_and_fastest_cells": [-6.5, 1.3]}}, "by_cell": {"cell 1": {"search": "378 pulls and 15 bands met 203 sites and 46 converged saddles, in 13,502 force calls, of which the last 3,966 gained little or nothing.", "barrier_eV": {"r²SCAN": 1.57, "r²SCAN+rVV10": 1.57, "PBEsol": 1.67, "HSE06": 1.51, "DD-PBE0": 1.52}, "r²SCAN": {"lowest_site": {"film's_bonds_changed": "none", "neighbours_Å": "O 2.10, O 2.16, O 2.17, O 2.17, Ta 2.53", "guest's_Bader_charge_e": 1.13, "cell's_moment_μB": 2.0, "guest's_Hirshfeld_moment_μB": 1.68, "highest_filled_level": {"over_the_film's_valence_edge_eV": 2.79, "share_on_the_guest": 0.68}, "film's_strain_energy_eV": 1.33}, "highest_top": {"distance_from_the_lowest_site_Å": 3.3, "film's_bonds_changed_since_then": "none", "neighbours_Å": "O 2.04, O 2.07, O 2.13, O 2.15, O 2.25, Ta 2.51", "guest's_Bader_charge_e": 1.35, "cell's_moment_μB": 2.0, "guest's_Hirshfeld_moment_μB": 1.06, "film's_strain_energy_eV": 2.64, "atoms_within_3.6_Å_of_the_guest_xyz": "O 0.19 -0.74 -1.89; O 0.16 -1.61 1.30; O 0.42 1.99 -0.64; O 1.87 0.38 0.99; O -1.96 0.65 -0.91; Ta 0.01 -2.41 -0.73; O -2.14 -0.53 1.75; Ta -2.74 -0.81 0.01; Ta 1.45 2.43 0.93; O -1.95 -2.59 -0.01; O 1.87 -2.57 -0.62; Ta -1.43 2.62 -1.32; Ta 2.13 -0.98 2.36; O 0.40 2.30 2.42; Ta 0.56 0.56 -3.30"}, "hops": [{"neighbours_at_the_top_Å": "O 2.02, O 2.15, O 2.19, O 2.42, O 2.60", "neighbours_there_Å": "O 2.11, O 2.14, O 2.16, O 2.24, O 2.52", "guest_moves_Å": 1.8, "film's_largest_move_Å": 0.4}, {"top_is": "the highest point of a pull or a band, as no saddle converged", "neighbours_at_the_top_Å": "O 2.04, O 2.07, O 2.13, O 2.15, O 2.25, Ta 2.51", "neighbours_there_Å": "O 2.05, O 2.07, O 2.08, O 2.23, O 2.32", "guest_moves_Å": 4.0, "film's_largest_move_Å": 0.7, "lesser_sites_passed": 7}, {"neighbours_at_the_top_Å": "O 2.01, O 2.02, O 2.10, O 2.39", "neighbours_there_Å": "O 2.06, O 2.08, O 2.15, O 2.15, O 2.16, O 2.20", "guest_moves_Å": 2.0, "film's_largest_move_Å": 0.8, "lesser_sites_passed": 1}, {"top_is": "the highest point of a pull or a band, as no saddle converged", "neighbours_at_the_top_Å": "O 2.03, O 2.07, O 2.09, O 2.30, O 2.30", "neighbours_there_Å": "O 2.05, O 2.09, O 2.16, O 2.18, Ta 2.70, O 2.75", "guest_moves_Å": 0.9, "film's_largest_move_Å": 0.5, "lesser_sites_passed": 1}, {"neighbours_at_the_top_Å": "O 2.05, O 2.10, O 2.15, O 2.26, O 2.27, Ta 2.72", "neighbours_there_Å": "O 2.10, O 2.11, O 2.11, O 2.36, O 2.42", "guest_moves_Å": 1.2, "film's_largest_move_Å": 0.5}, {"neighbours_at_the_top_Å": "O 2.12, O 2.15, O 2.17, O 2.20, Ta 2.71", "neighbours_there_Å": "O 2.09, O 2.15, O 2.25, O 2.25, Ta 2.59", "guest_moves_Å": 0.9, "film's_largest_move_Å": 0.7, "lesser_sites_passed": 1}], "film's_bonds_changed_at_the_end": "none", "lasting_change_in_the_film_eV": 0.0}}, "cell 2": {"search": "7 paths that a learned potential proposed, 276 pulls and 17 bands met 181 sites and 28 converged saddles, in 11,563 force calls, of which the last 4,130 gained little or nothing.", "barrier_eV": {"r²SCAN": 2.09, "r²SCAN+rVV10": 2.08, "PBEsol": 2.29, "HSE06": 2.28, "DD-PBE0": 2.25}, "r²SCAN": {"lowest_site": {"film's_bonds_changed": "none", "neighbours_Å": "O 2.13, O 2.13, O 2.15, O 2.19, O 2.20, O 2.23, Ta 2.59, Ta 2.63", "guest's_Bader_charge_e": 1.31, "cell's_moment_μB": 0, "highest_filled_level": {"over_the_film's_valence_edge_eV": 2.83, "share_on_the_guest": 0.46}, "film's_strain_energy_eV": 1.6, "atoms_within_3.6_Å_of_the_guest_xyz": "O 0.09 -0.35 -2.10; O 2.04 0.58 -0.17; O -2.02 0.71 0.22; O -0.10 2.01 -0.86; O -0.35 -1.93 0.99; O 0.38 0.76 2.06; Ta -1.28 1.02 -2.00; Ta 1.07 2.30 0.70; Ta 1.34 -2.49 0.09; O 2.25 -1.64 -1.48; O -0.61 -3.18 -1.11; O 3.04 -1.73 0.80"}, "highest_top": {"distance_from_the_lowest_site_Å": 8.4, "film's_bonds_changed_since_then": {"made": {"Ta–O": 1}}, "neighbours_Å": "O 1.94, O 2.06, O 2.06", "guest's_Bader_charge_e": 1.04, "cell's_moment_μB": 2.0, "guest's_Hirshfeld_moment_μB": 1.73, "highest_filled_level": {"over_the_film's_valence_edge_eV": 2.82, "share_on_the_guest": 0.56}, "film's_strain_energy_eV": 2.11, "atoms_within_3.6_Å_of_the_guest_xyz": "O -0.94 1.33 1.06; O 1.75 1.08 -0.18; O -0.07 -1.98 -0.58; Ta 0.87 1.75 1.79; Ta 2.70 -0.53 0.62; Ta -1.00 -1.59 -2.26; O 0.62 -0.81 -2.87; O 1.88 -2.24 1.06; O 1.97 0.21 2.46; O -2.08 -0.11 -2.39; O -3.09 -0.07 0.80; O 2.74 -1.29 -1.20; Ta -2.85 1.92 0.51; O 1.31 3.27 0.57"}, "hops": [{"top_eV": 1.11, "top_is": "the highest point of a pull or a band, as no saddle converged", "neighbours_at_the_top_Å": "O 2.10, O 2.10, O 2.19, O 2.21, O 2.47, Ta 2.61", "next_site_eV": 0.6, "neighbours_there_Å": "O 2.15, O 2.18, O 2.19, O 2.22, O 2.23, O 2.24, Ta 2.43, Ta 2.57", "guest_moves_Å": 2.8, "film's_largest_move_Å": 0.5, "lesser_sites_passed": 4}, {"top_eV": 1.47, "neighbours_at_the_top_Å": "O 2.01, O 2.03, O 2.07, O 2.25", "next_site_eV": 1.02, "neighbours_there_Å": "O 2.08, O 2.10, O 2.12, O 2.17, O 2.27", "guest_moves_Å": 1.5, "film's_largest_move_Å": 0.8}, {"top_eV": 1.71, "neighbours_at_the_top_Å": "O 1.95, O 2.03, O 2.03, O 2.16, O 2.33, O 2.54, O 2.69", "next_site_eV": 0.6, "neighbours_there_Å": "O 2.14, O 2.20, O 2.21, O 2.22, O 2.25, O 2.41, Ta 2.57", "guest_moves_Å": 2.4, "film's_largest_move_Å": 0.5, "lesser_sites_passed": 3}, {"top_eV": 1.83, "neighbours_at_the_top_Å": "O 2.06, O 2.07, O 2.08, O 2.31, O 2.64", "next_site_eV": 0.9, "neighbours_there_Å": "O 2.02, O 2.06, O 2.14, O 2.24, O 2.74", "guest_moves_Å": 2.2, "film's_largest_move_Å": 0.3, "lesser_sites_passed": 1}, {"top_eV": 2.08, "top_is": "the highest point of a pull or a band, as no saddle converged", "neighbours_at_the_top_Å": "O 2.10, O 2.22, O 2.23, O 2.28, O 2.44, Ta 2.48, O 2.52", "next_site_eV": 0.83, "neighbours_there_Å": "O 2.02, O 2.04, O 2.13, O 2.33, O 2.34, O 2.55", "guest_moves_Å": 2.3, "film's_largest_move_Å": 1.0}, {"top_eV": 2.09, "neighbours_at_the_top_Å": "O 1.94, O 2.06, O 2.06", "next_site_eV": 1.47, "neighbours_there_Å": "O 2.05, O 2.12, O 2.14, O 2.14, O 2.47", "guest_moves_Å": 3.6, "film's_largest_move_Å": 0.9, "lesser_sites_passed": 5}], "film's_bonds_changed_at_the_end": {"broken": {"Ta–O": 1}, "made": {"Ta–O": 2}}, "lasting_change_in_the_film_eV": 0.0}}, "cell 3": {"search": "11 paths that a learned potential proposed, 193 pulls and 29 bands met 199 sites and 39 converged saddles, in 14,611 force calls, of which the last 4,818 gained little or nothing.", "barrier_eV": {"r²SCAN": 2.6, "r²SCAN+rVV10": 2.61, "PBEsol": 2.61, "HSE06": 2.5, "DD-PBE0": 2.54}, "r²SCAN": {"lowest_site": {"film's_bonds_changed": {"broken": {"Ta–O": 2}, "made": {"Ta–O": 2}}, "neighbours_Å": "O 2.07, O 2.17, O 2.22, O 2.25, O 2.27, O 2.35, Ta 2.54", "guest's_Bader_charge_e": 1.28, "cell's_moment_μB": 0, "highest_filled_level": {"over_the_film's_valence_edge_eV": 3.08, "share_on_the_guest": 0.5}, "film's_strain_energy_eV": 3.35, "atoms_within_3.6_Å_of_the_guest_xyz": "O 1.66 -0.31 -1.20; O -2.02 0.03 -0.78; O -0.23 -1.99 0.96; O 0.19 1.98 -1.04; O -1.05 0.73 1.88; O 1.61 -0.18 1.70; Ta -1.69 -1.87 -0.34; Ta 0.41 -0.92 -2.59; Ta 0.51 0.92 3.11; O -1.01 -2.27 -2.21; O 1.66 2.15 1.93; O 0.00 0.73 -3.29; Ta -1.15 3.28 -0.34; O -2.49 2.50 0.68"}, "highest_top": {"distance_from_the_lowest_site_Å": 7.2, "film's_bonds_changed_since_then": {"broken": {"Ta–O": 4}, "made": {"Ta–O": 4}}, "neighbours_Å": "O 2.12, O 2.16, O 2.20, O 2.31, O 2.54", "guest's_Bader_charge_e": 1.25, "cell's_moment_μB": 0.0, "guest's_Hirshfeld_moment_μB": 0.83, "highest_filled_level": {"over_the_film's_valence_edge_eV": 3.28, "share_on_the_guest": 0.39}, "film's_strain_energy_eV": 2.19}, "hops": [{"top_eV": 1.99, "top_is": "the highest point of a pull or a band, as no saddle converged", "neighbours_at_the_top_Å": "O 2.05, O 2.10, O 2.16, O 2.16, Ta 2.64", "next_site_eV": 0.42, "neighbours_there_Å": "O 1.99, O 2.06, O 2.14, O 2.16, O 2.17, Ta 2.59", "guest_moves_Å": 3.4, "film's_largest_move_Å": 1.3}, {"top_eV": 2.11, "neighbours_at_the_top_Å": "O 2.00, O 2.02, O 2.03, O 2.08, Ta 2.61", "next_site_eV": 1.18, "neighbours_there_Å": "O 1.99, O 2.05, O 2.09, O 2.22", "guest_moves_Å": 4.0, "film's_largest_move_Å": 0.9, "lesser_sites_passed": 8}, {"top_eV": 2.6, "neighbours_at_the_top_Å": "O 2.12, O 2.16, O 2.20, O 2.31, O 2.54", "next_site_eV": 1.3, "neighbours_there_Å": "O 2.07, O 2.08, O 2.15, O 2.25, O 2.38, Ta 2.58", "guest_moves_Å": 3.4, "film's_largest_move_Å": 0.7, "lesser_sites_passed": 9}, {"top_eV": 2.38, "neighbours_at_the_top_Å": "O 2.03, O 2.15, O 2.38, O 2.51, Ta 2.54, O 2.74, O 2.76", "next_site_eV": 1.36, "neighbours_there_Å": "O 2.06, O 2.08, O 2.15, O 2.17, Ta 2.46", "guest_moves_Å": 2.2, "film's_largest_move_Å": 0.5}, {"top_eV": 2.14, "neighbours_at_the_top_Å": "O 1.94, O 2.02, O 2.05", "next_site_eV": 1.4, "neighbours_there_Å": "O 1.78, O 2.06, O 2.21, Ta 2.66, O 2.77", "guest_moves_Å": 1.6, "film's_largest_move_Å": 1.1, "lesser_sites_passed": 2}, {"top_eV": 1.67, "neighbours_at_the_top_Å": "O 1.93, O 1.94, O 2.10, O 2.27", "next_site_eV": 1.48, "neighbours_there_Å": "O 1.95, O 1.98, O 1.98, O 2.38", "guest_moves_Å": 1.2, "film's_largest_move_Å": 1.1}], "film's_bonds_changed_at_the_end": {"broken": {"Ta–O": 2}, "made": {"Ta–O": 2}}, "lasting_change_in_the_film_eV": 0.0}}}, "doubts": ["Some of these results are doubtful; see the notes after them."], "notes_on_the_results": {"doubts": ["At the highest top in cell 1, in HSE06 and DD-PBE0, an electron lies in the film, away from the guest.", "At the highest top in cell 1, in r²SCAN, r²SCAN+rVV10 and PBEsol, much of the spin lies in the film, away from the guest.", "The highest top in cell 1 is the highest point of a pull or a band, as no saddle converged, so it's rough, and more often too high than too low.", "At the highest top in cell 2, the state in r²SCAN, r²SCAN+rVV10, PBEsol, HSE06 and DD-PBE0 has a moment of about 2 μB, but the structure was found with 0.", "In cell 2 the single points put the barrier far from the search's own, so an electronic state probably differs.", "At the highest top in cell 3, in HSE06 and DD-PBE0, an electron lies in the film, away from the guest.", "At the highest top in cell 3, in r²SCAN and r²SCAN+rVV10, much of the spin lies in the film, away from the guest.", "At the highest top in cell 3, the state in HSE06 and DD-PBE0 has a moment of about 2 μB, but the structure was found with 0.", "At the highest top in cell 3, the state in r²SCAN and r²SCAN+rVV10 has opposite spins on different atoms, but the structure was found without spin."]}, "run_times": ["further relaxations at one charge, in r²SCAN at the searches' cutoff, in our DFT code, 3 runs (106 atoms): 1,669 to 1,812 s each on 16 vCPUs (AMD EPYC, AMD EPYC 9755).", "a stretch of the search for hops, in r²SCAN at the searches' cutoff, in our DFT code, 6 runs (106 atoms): 2,167 to 9,285 s each on 16 vCPUs (Intel Xeon).", "a stretch of the search for hops, in r²SCAN at the searches' cutoff, in our DFT code, 3 runs (106 atoms): 817 to 2,372 s each on one H100.", "single points in r²SCAN, with the search for lower states, in our DFT code, 10 runs (105 to 106 atoms): 90 to 6,614 s each on 8 vCPUs (AMD EPYC, Intel Xeon).", "single points in r²SCAN, then r²SCAN+rVV10, then PBEsol, with the search for lower states, in our DFT code, 8 runs (106 atoms): 475 to 1,501 s each on 8 vCPUs (AMD EPYC, Intel Xeon).", "single points in HSE06, then DD-PBE0, with the search for lower states, in our DFT code, 8 runs (106 atoms): 44 to 105 s each on one H100.", "relaxations of the film with the guest taken out, in r²SCAN at the searches' cutoff, in our DFT code, 3 runs (105 atoms): 165 to 527 s each on 4 vCPUs (AMD EPYC, AMD EPYC 9755).", "searches for saddles and their ends with a learned potential, and not DFT, 4 runs (106 atoms): 691 to 940 s each on one shared H100.", "saddles from proposed paths, in r²SCAN at the searches' cutoff, in our DFT code, 2 runs (106 atoms): 221 to 367 s each on one H100.", "bands that could complete a lower chain, in r²SCAN at the searches' cutoff, in our DFT code, 2 runs (106 atoms): 45 to 134 s each on one H100."]}